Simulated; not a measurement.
{"formula": "CsSm2CuSe4", "space_group": "Cmcm", "property": "band gap under pressure", "method": {"name": "r²SCAN+rVV10, from cells of slightly less and more volume with the shape and atoms relaxed, at 0 K", "program": "our DFT code", "known_error": "In our tests of r²SCAN on nine mostly stiff crystals without moments, the gap's dE/d ln V was on average 1.0 eV from the measured one and its dE/dP 7 meV per GPa, though a soft crystal's error per GPa can be many times that; none of those tests used our PAW files with 4f in the core."}, "notes": ["With 4f held in the core, the band edges are those of the other electrons, and the real crystal may have a 4f level between them.", "The remaining notes are on the crystal's structure and ground state.", "Sm is calculated as trivalent, with its 4f electrons held in the core, so their moment and levels are left out. Its PAW file is pslibrary's, regenerated with an added f projector that was set by agreement with VASP.", "Sm's empty 4f level may really lie below the conduction band, and narrow the gap.", "r²SCAN+rVV10 puts Cu's and Ag's filled d levels too high, so such a compound's gap is typically 0.6 to 1.1 eV too narrow, and can close."], "values": {"gap_slope_with_pressure_meV_per_GPa": -47.8, "gap_slope_with_log_volume_eV": 2.4, "least_direct_gap_slope_with_log_volume_eV": 1.65, "hydrostatic_bulk_modulus_GPa": 50.3}, "structure": {"cell": {"a": 4.189, "b": 14.672, "c": 14.51}, "sites": [["Cs", "4c", 0, 0.1064, 0.25], ["Sm", "8f", 0, 0.3656, 0.0615], ["Cu", "4c", 0, 0.8341, 0.25], ["Se", "4a", 0, 0, 0], ["Se", "4c", 0, 0.4219, 0.25], ["Se", "8f", 0, 0.2599, 0.6099]], "relaxed_in": "r²SCAN+rVV10", "starting_structure": "a measured one from the Crystallography Open Database"}, "ground_state": {"method": "r²SCAN+rVV10", "program": "our DFT code", "energy_above_hull_meV_per_atom": 0, "band_gap_eV": 0.99, "magnetic_order_without_4f_moments": "none"}, "notes_on_the_results": {"notes": ["With 2% less and more volume (steps of 0.02 in ln V), and the shape and atoms relaxed, the pressure changes by +1.05 and −0.96 GPa, which is a bulk modulus of 50.3 GPa. Each 1% of volume changes a by 0.31%, b by 0.36% and c by 0.33%.", "The r²SCAN+rVV10 gap changes by −48 meV when squeezed and by +48 meV when stretched, so dE/d ln V is 2.40 eV and dE/dP is −47.8 meV per GPa.", "The least direct gap changes by −33 meV when squeezed and by +33 meV when stretched, so its dE/d ln V is 1.65 eV and its dE/dP is −32.9 meV per GPa."]}, "run_times": {"this_property": ["Our DFT code, r²SCAN+rVV10 relaxation in a fixed cell, 6 runs (16 atoms, 96 k-points): from 25 s (3 steps) to 38 s (5 steps) on 16 vCPUs (AMD EPYC), summing to 3.1 min.", "Our DFT code, r²SCAN+rVV10 single point with band energies, 3 runs (16 atoms, bands at 33 k-points): from 13 s (24 k-points) to 16 s (80 k-points) on 16 vCPUs (AMD EPYC), summing to 44 s.", "Together these used 62 vCPU-minutes."]}}